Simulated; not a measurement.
{"formula": "V4OF11", "space_group": "P1", "property": "orbital make-up of the electronic states", "method": {"name": "r²SCAN+U (U = 1 eV on V), with Löwdin's projections of the states", "program": "our DFT code", "known_error": "In our tests on eleven compounds of Cr to Ni, VASP's U, which acts on other orbitals than our DFT code's, gave the d states 1 to 9 points more of the valence edge, in one made the lowest empty state another band's, and moved the d states' centre up by up to 0.4 eV and the anion's p down by up to 0.6 in the five where those were compared, while another choice of orbitals often changes a share by 10 to 60% of itself."}, "notes": ["Our DFT code projects the states on free atoms' orbitals, made orthogonal by Löwdin's method, and our own script averages over energy, so counts and shares are approximate.", "A shell's centre is the mean energy of the middle 80% of its filled states, over all its element's atoms, and its marks are the means around their 10% and 90% points. Its count includes its share of the bonds, so a formally empty shell has one too.", "What a shell has below the lowest energy that is counted, as in the 2s bands of N, O and F, is left out, so its count can be short.", "Energies are from the valence-band top, and states are counted down to −12 eV. A shell may have gaps between its marks, so its centre is a mean and needn't be a level. Weight in a distant band can pull a mark far out, and the centre too.", "The U lowers the filled states of the shell that it acts on and raises the empty ones, so these figures depend on its size.", "The shares of the highest filled and the lowest empty state are means over any states that are degenerate with them. Those within 0.3 eV can differ, since a flatter band nearby can outweigh that state.", "The rest of the states lies in shells that aren't named, such as most elements' outer s, or in no orbital, as between the atoms. Most metals' empty p shells aren't projected on, so their neighbours' counts and shares take in part of that weight.", "The remaining notes are on the crystal's structure and ground state.", "In our tests on five chlorides and bromides, the gap in r²SCAN with a U was up to 1.5 eV too narrow. We have tested no fluoride, whose gap may be several eV too narrow.", "r²SCAN+U can choose the wrong magnetic order, or give one to a crystal that really has none."], "caution": "The crystal's structure or ground state is in some doubt; see the notes after the results.", "structure": {"cell": {"a": 5.093, "b": 5.317, "c": 17.023, "alpha": 83.61, "beta": 81.5, "gamma": 61.84}, "sites": [["V", "1a", 0, 0, 0], ["V", "1a", 0.1046, 0.1292, 0.6315], ["V", "1a", 0.2394, 0.2546, 0.2497], ["V", "1a", 0.3666, 0.4115, 0.8817], ["V", "1a", 0.4842, 0.5057, 0.5026], ["V", "1a", 0.6173, 0.6298, 0.1255], ["V", "1a", 0.7534, 0.7805, 0.7531], ["V", "1a", 0.8605, 0.8799, 0.3758], ["O", "1a", 0.2778, 0.6797, 0.9371], ["O", "1a", 0.935, 0.9595, 0.7164], ["F", "1a", 0.0331, 0.0358, 0.2829], ["F", "1a", 0.0258, 0.4073, 0.1588], ["F", "1a", 0.0251, 0.4428, 0.6916], ["F", "1a", 0.1932, 0.8202, 0.5653], ["F", "1a", 0.2088, 0.8546, 0.0914], ["F", "1a", 0.2113, 0.2144, 0.9661], ["F", "1a", 0.25, 0.6742, 0.4101], ["F", "1a", 0.2697, 0.2946, 0.5378], ["F", "1a", 0.4479, 0.071, 0.8197], ["F", "1a", 0.4658, 0.1015, 0.3407], ["F", "1a", 0.4593, 0.4686, 0.2153], ["F", "1a", 0.4937, 0.9165, 0.667], ["F", "1a", 0.531, 0.5453, 0.788], ["F", "1a", 0.554, 0.9331, 0.1881], ["F", "1a", 0.6856, 0.3278, 0.0619], ["F", "1a", 0.6985, 0.7189, 0.4691], ["F", "1a", 0.7205, 0.3384, 0.5942], ["F", "1a", 0.7695, 0.7986, 0.0363], ["F", "1a", 0.7678, 0.1623, 0.9108], ["F", "1a", 0.7772, 0.1967, 0.4382], ["F", "1a", 0.9305, 0.5706, 0.315], ["F", "1a", 0.9744, 0.5824, 0.8424]], "relaxed_in": "r²SCAN+U (U = 1 eV on V)", "starting_structure": "a calculated one from the Materials Project"}, "values": {"filled_shells": {"V 3d": {"electrons_per_atom": 2.9, "centre_eV": -2.93, "lower_mark_eV": -6.7, "upper_mark_eV": -0.2}, "O 2p": {"electrons_per_atom": 4.6, "centre_eV": -4.02, "lower_mark_eV": -6.0, "upper_mark_eV": -3.0}, "F 2p": {"electrons_per_atom": 5.6, "centre_eV": -5.13, "lower_mark_eV": -6.8, "upper_mark_eV": -3.8}}, "shares_within_0.3_eV_of_the_valence_band_top_percent": {"V 3d": 79, "F 2p": 18, "O 2p": 1, "the rest": 2}, "shares_within_0.3_eV_of_the_conduction_band_bottom_percent": {"V 3d": 86, "F 2p": 11, "O 2p": 1, "the rest": 2}, "shares_of_the_highest_filled_state_percent": {"V 3d": 78, "F 2p": 20, "the rest": 2}, "shares_of_the_lowest_empty_state_percent": {"V 3d": 86, "F 2p": 10, "O 2p": 2, "the rest": 1}, "other_spins_edge_below_the_valence_band_top_eV": 2.94, "other_spins_edge_above_the_conduction_band_bottom_eV": 1.15, "top_and_bottom_have_opposite_spins": false}, "ground_state": {"method": "r²SCAN+U", "program": "our DFT code", "energy_above_hull_meV_per_atom": 0, "magnetic_order": "ferromagnetic", "kind_of_order_is_decided_in_this_method": false}, "notes_on_the_results": {"notes": ["The remaining notes are on the crystal's structure and ground state.", "The magnetic order is undecided, since the lowest states are too close to rank with confidence.", "The electrons with a U may settle in several states, and this is the lowest that a search found in this cell."]}, "run_times": {"this_property": ["Our DFT code, r²SCAN+U single point with density of states (32 atoms, 108 k-points, 624-point k-mesh for the density of states, spin-polarised): 8.2 min on 16 vCPUs (AMD EPYC)."]}}